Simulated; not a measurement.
{"formula": "Zn2SeS", "space_group": "R3m", "property": "point defect", "of": {"defect": "interstitial Se"}, "method": {"name": "HSE06 supercell at one k-point, with the atoms held where r²SCAN left them after a search in PBEsol, and corrected for its size", "program": "VASP 6.6.1, with our DFT code for the band gap and the permittivities, and pydefect 0.10.1 for the correction", "known_error": "This sort of defect wasn't checked systematically, but donors' levels deeper than 0.1 eV were 0.3 eV from measured ones on average, and anion vacancies' 0.5 eV."}, "notes": ["Charges from +2 to −2 were calculated, in a supercell of 48 atoms whose images lie 10.3 Å apart. There, at one mean-value k-point, away from Γ, VASP relaxed 22 defect structures with PBEsol, and then, with r²SCAN, the best at each charge that the defect held. A relaxation stops, often at its first step in the second functional, once it is predicted to gain under 4 meV more in the first or 8 meV in the second, and that gain is counted. One that runs out of steps may have up to 50 meV left. The size correction (after Kumagai and Oba) uses a static permittivity of 9.0 to 9.1 by axis.", "Each charge's spin was chosen in PBEsol, at a k-point that splits degenerate levels, so a higher one may be the true one. Only its likeliest places were calculated, so a lower one may have been missed. Only the nearest neighbours are listed, so longer bonds may be left out.", "The remaining notes are on the crystal's structure and ground state.", "The gap in r²SCAN is typically 20 to 30% too narrow, by our tests."], "caution": "Some of these results are doubtful; see the notes after them.", "structure": {"cell": {"a": 3.908, "c": 19.163}, "sites": [["Zn", "3a", 0, 0, 0], ["Zn", "3a", 0, 0, 0.4926], ["Se", "3a", 0, 0, 0.6207], ["S", "3a", 0, 0, 0.1216]], "relaxed_in": "r²SCAN", "starting_structure": "a calculated one from the Materials Project"}, "values": {"host_band_gap_eV": 2.61, "stable_charges": [1, 0], "transition_levels": [{"charges": "+1/0", "above_valence_band_eV": 0.36, "below_conduction_band_eV": 2.25}]}, "ground_state": {"method": "r²SCAN", "program": "our DFT code", "energy_above_hull_meV_per_atom": 13, "magnetic_order": "none"}, "notes_on_the_results": {"notes": ["VASP then ran HSE06 on five of the defect's structures and on the perfect cell, with the atoms held. Those are the states that were stable in r²SCAN or might become so, and the hybrid hasn't tested any other charge. The valence-band top is the perfect cell's highest level, moved by r²SCAN's step from its k-point to the true top, and the gap of 2.6 eV is HSE06's by our DFT code.", "As the Fermi level rises through the gap, the defect's charge goes from +1 to 0. (+1/0) lies 0.36 eV above the valence-band top and 2.25 eV below the conduction-band bottom. No negative state was found to be stable in the gap (though the crossing (0/−1) lies only 0.41 eV inside the conduction band).", "Counting from the valence-band top, the study from r²SCAN's energies, in the same gap, has (+1/0) at 0.38 eV.", "At a charge of 0, it has 1 Zn at 2.28 Å, 1 S at 2.28 Å and 1 Se at 2.73 Å, and one S atom has moved 0.9 Å away from it. At a charge of +1, with one unpaired electron and 55% of the atoms' spin on one Se, it has 1 S at 2.19 Å, 1 Zn at 2.37 Å and 1 Se at 2.79 Å, and one S atom has moved 0.9 Å away from it.", "HSE06 often makes so wide a gap too narrow, by a few tenths of an eV or, in the widest, by over 2 eV, so levels may lie further from one edge or both than is given, and one just inside the true gap may be missed.", "Another form of this crystal is 3 meV per atom lower, so this one may be unstable to a distortion that this supercell can't hold."]}, "run_times": {"this_property": ["Our DFT code, r²SCAN single point (4 atoms, 108 k-points): 5 s on 4 vCPUs (AMD EPYC).", "Our DFT code, HSE06 single point (4 atoms, 108 k-points): 12 s on 16 vCPUs (AMD EPYC).", "Our DFT code, r²SCAN single point with band energies (4 atoms, 256 k-points, bands at 4 k-points): 6 s on 4 vCPUs (AMD EPYC).", "Our DFT code, r²SCAN DFPT Γ-point phonons, permittivity and Born charges with their ground state (4 atoms, 196 k-points, further k-points of its own for the field's response): 41 s on 4 vCPUs (AMD EPYC).", "pydefect, finite-size charge corrections, 22 runs: 2 to 4 s each on 4 vCPUs (AMD EPYC), summing to 63 s.", "Its runs, timed or not, include those on the perfect crystal, and the semilocal search for the defect's structures."]}}